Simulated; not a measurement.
{"formula": "Y2Ru5AlSi2", "space_group": "P4/mbm", "property": "relaxed structure and formation energy", "method": {"name": "r²SCAN", "program": "dft", "known_error": "On alloys and other crystals with few anions or none in our tests, it missed measured formation enthalpies by 0.05 eV per atom and volumes by 1.5% on average. Its competing phases and elements may have used any of our builds. Put on one zero, their energies agreed within 0.13 meV per atom in nine of ten, but about one magnetic run in fifty ended in another state."}, "notes": ["A learned potential took the relaxation's first steps, and DFT finished it. No distortion of lower symmetry was looked for, except any that an order of spins or orbitals brings, so the crystal may be unstable against one.", "The hull is built from a list of measured and predicted phases of these elements, in the same method. Most of those were relaxed by a learned potential and then loosely by DFT, which in a few left the potential's cell as it was.", "In our tests the cohesive energies of 22 transition metals missed by 0.4 eV per atom on average, and a compound carries its elements' errors in proportion.", "The states at the Fermi level are averaged over about 0.1 eV.", "A label such as Ru1 counts that element's sites, in the structure's order.", "The formation energy is relative to hcp Y (ferromagnetic in r²SCAN, unlike the real metal; the moments lower that metal by about 40 meV per Y atom), hcp Ru, fcc Al and diamond Si.", "Our list of phases has no other structure of this formula, so none was compared."], "values": {"formation_energy_eV_per_atom": -0.693, "energy_above_hull_meV_per_atom": 29, "cohesive_energy_eV_per_atom": 5.96, "band_gap_eV": 0.0, "states_at_fermi_level_per_eV_per_atom": 0.57, "unenhanced_sommerfeld_coefficient_mJ_per_K2_per_mol_of_atoms": 1.34, "density_g_per_cm3": 8.07, "volume_Å3_per_atom": 15.76, "magnetic_order": "none", "dimensions_of_bonding": 3, "is_polar": false, "nearest_neighbours_Å": {"Ru–Si": 2.37, "Ru–Al": 2.69, "Y–Si": 2.8}, "neighbours": {"Y": "3 Si (1 at 2.80 and 2 at 3.02 Å), 10 Ru (2 at 2.91, 4 at 3.05 and 4 at 3.11 Å) and 2 Y at 3.20 Å", "Ru1": "4 Si at 2.40 Å, 4 Y at 2.91 Å and 6 Ru (4 at 2.98 and 2 at 3.20 Å)", "Ru2": "2 Si at 2.37 Å (85° apart), 2 Al at 2.69 Å, 6 Ru at 2.98 to 3.20 Å and 4 Y (2 at 3.05 and 2 at 3.11 Å)", "Al": "8 Ru at 2.69 Å [cube]", "Si": "6 Ru (4 at 2.37 and 2 at 2.40 Å) and 3 Y (1 at 2.80 and 2 at 3.02 Å)"}, "shortest_distances_of_other_pairs_Å": {"Al–Al": 3.2, "Si–Si": 3.2, "Y–Al": 3.67, "Al–Si": 3.9}, "lowest_mixture_of_other_formulas": [{"formula": "YRu2Si2", "space_group": "I4/mmm", "share_of_atoms": 0.5, "formation_energy_eV_per_atom": -0.97, "structure_is_from": "the Materials Project"}, {"formula": "YRu2", "space_group": "P6_3/mmc", "share_of_atoms": 0.3, "formation_energy_eV_per_atom": -0.314, "structure_is_from": "the Materials Project"}, {"formula": "RuAl", "space_group": "Pm-3m", "share_of_atoms": 0.2, "formation_energy_eV_per_atom": -0.712, "structure_is_from": "the Materials Project"}], "energy_above_that_mixture_meV_per_atom": 29}, "structure": {"cell": {"a": 9.921, "c": 3.202}, "sites": [["Y", "4g", 0.1731, 0.6731, 0], ["Ru", "2c", 0, 0.5, 0.5], ["Ru", "8j", 0.0674, 0.2071, 0.5], ["Al", "2a", 0, 0, 0], ["Si", "4g", 0.3723, 0.8723, 0]], "relaxed_in": "r²SCAN", "before_relaxation": {"source": "a calculated one from the Alexandria database", "space_group": "P4/mbm", "cell": {"a": 9.966, "c": 3.233}, "sites": [["Y", "4g", 0.173, 0.673, 0], ["Ru", "2c", 0, 0.5, 0.5], ["Ru", "8j", 0.0667, 0.2065, 0.5], ["Al", "2a", 0, 0, 0], ["Si", "4g", 0.3719, 0.8719, 0]]}}, "notes_on_the_results": {"notes": ["No lower state came from starting with parallel or opposed spins."]}, "run_times": {"relaxation_and_ground_state": ["The learned potential PET-MAD, first guess at the structure, which DFT may not use (20 atoms): 11 s on 4 vCPUs (AMD EPYC).", "r²SCAN single point, 5 runs (20 atoms): from 18 s (108 k-points, light settings) to 34 s (108 k-points, spin-polarised, light settings) on 4 vCPUs (Intel Xeon), summing to 2.3 min.", "r²SCAN single point, 6 runs: from 7 s (20 atoms, 108 k-points, spin-polarised, light settings) to 32 s (40 atoms, 54 k-points, spin-polarised, light settings) on 16 vCPUs, summing to 1.7 min.", "r²SCAN relaxation, 2 runs (20 atoms): 14 s (288 k-points, 4 steps) and 15 s (126 k-points, 5 steps) on 16 vCPUs (Intel Xeon).", "r²SCAN single point with band energies (20 atoms, 144 k-points, bands at 84 k-points): 24 s on 16 vCPUs (Intel Xeon).", "Together these used 51 vCPU-minutes."]}}